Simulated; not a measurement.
{"formula": "Sr3O2(AsO4)", "space_group": "Cmc2_1", "property": "surface energy and band edges", "of": {"face": "(0 0 1)", "terminations": ["2 O, with O at 0.15 Å, As at 0.69 Å and 2 Sr at 0.93 Å beneath it as cut", "3 O, with Sr at 1.31 Å beneath it as cut"]}, "method": {"name": "r²SCAN on a slab", "program": "dft"}, "notes": ["The cut breaks 21.1 Sr–O (2.38 to 2.77 Å) bonds per nm², for the two new faces together.", "The slab's two sides differ, so its energy and stress are their means, and any pair of numbers is in the order of the terminations.", "The slab is bare and stoichiometric. A learned potential (PET-OMat) chose its cut.", "The remaining notes are on the crystal's structure and ground state.", "Where the moments lie on non-metals, the gap in r²SCAN can be far narrower than a hybrid functional's.", "r²SCAN can choose the wrong magnetic order, or give one to a crystal that really has none."], "caution": "Some of these results are doubtful; see the notes after them.", "values": {"mean_surface_energy_J_per_m2": null, "ionisation_energy_eV": null, "electron_affinity_eV": null}, "structure": {"cell": {"a": 9.915, "b": 12.426, "c": 5.418}, "sites": [["Sr", "4a", 0, 0.1035, 0], ["Sr", "8b", 0.1947, 0.3915, 0.0338], ["As", "4a", 0, 0.3057, 0.5755], ["O", "4a", 0, 0.2945, 0.2637], ["O", "4a", 0, 0.4353, 0.6765], ["O", "8b", 0.1375, 0.2453, 0.7011], ["O", "8b", 0.1619, 0.009, 0.2688]], "relaxed_in": "r²SCAN", "starting_structure": "a calculated one from the Alexandria database", "slab": {"atoms": 120, "thickness_A": 16.3, "surface_cell": {"a": 7.95, "b": 15.9, "gamma": 102.8}}}, "ground_state": {"method": "r²SCAN", "program": "dft", "energy_above_hull_meV_per_atom": 83, "magnetic_order": "antiferromagnetic"}, "notes_on_the_results": {"notes": ["Those differ slightly, which adds to the error of any difference between the runs, and can by itself fail a check.", "As cut, the slab has an electric field inside, from a polar cut or from charge that passes between its sides, and it wasn't relaxed. Another termination of this face needn't have one. Such a field tilts a slab's levels, and makes its energy depend on its thickness. So its figures are unreliable, and none is given as a value.", "The remaining notes are on the crystal's structure and ground state.", "In its magnetic order, a distortion strains the crystal by up to 0.4% and shifts atoms by up to 0.08 Å, which is averaged out in the structure that is given."], "on_the_method": {"known_error": "None applies, since it gives no value."}}, "run_times": {"this_property": ["The learned potential PET-OMat, first guess at the structure, which DFT may not use (40 atoms): 16 s on 4 vCPUs (AMD EPYC).", "The learned potential PET-OMat, screening and relaxations of candidate slabs, 7 runs: from 10 s (at most 96 atoms) to 15 min (at most 200 atoms, 6 faces) on 16 vCPUs, summing to 38 min.", "r²SCAN single point, 18 runs (spin-polarised): from 14 s (40 atoms, 16 k-points) to 19 min (120 atoms, 25 k-points, cell with vacuum) on 16 vCPUs, summing to 2.0 h.", "r²SCAN single point, 6 runs (spin-polarised): from 4.2 min (40 atoms, 420 k-points) to 74 min (240 atoms, 20 k-points, cell with vacuum) on 32 vCPUs, summing to 3.5 h.", "r²SCAN relaxation in a fixed cell, 3 runs (4 k-points, spin-polarised, cell with vacuum): from 2.6 min (80 atoms, 5 steps) to 9.4 min (120 atoms, 15 steps) on 16 vCPUs, summing to 20 min.", "r²SCAN relaxation in a fixed cell, 2 runs (9 k-points, spin-polarised, cell with vacuum): 23 min (160 atoms, 7 steps) and 83 min (240 atoms, 13 steps) on 32 vCPUs (Intel Xeon).", "r²SCAN single point with band energies, 2 runs (spin-polarised): 14 s (40 atoms, 12 k-points, bands at 1 k-point) and 20 min (120 atoms, 4 k-points, bands at 14 k-points, cell with vacuum) on 16 vCPUs (Intel Xeon).", "r²SCAN single point with band energies (240 atoms, 20 k-points, bands at 14 k-points, spin-polarised, cell with vacuum): 90 min on 32 vCPUs (Intel Xeon).", "HSE06 single point with band energies (40 atoms, 12 k-points, bands at 6 k-points, spin-polarised): 2.3 min on 32 vCPUs (Intel Xeon).", "HSE06 single point (80 atoms, 4 k-points, spin-polarised, cell with vacuum): 5.3 min on 16 vCPUs (AMD EPYC).", "r²SCAN single point (120 atoms, 6 k-points, spin-polarised, cell with vacuum): 68 min on 16 vCPUs (AMD EPYC).", "Together these used 291 vCPU-hours.", "These runs were for 7 cuts of its faces together."]}}